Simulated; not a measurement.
{"guest": "Si", "face": "tetragonal WSi₂(112)", "about": "Si in place of W, from the face inwards. That bears on whether it gathers at the face of a growing film of WSi2, or is buried in it. The face was cut from the crystal with a = 3.23, c = 7.86 Å, with Si outermost. Its outer atoms shift off their symmetric places, in patterns that lie within 0.02 eV a cell of one another.", "method": "Plane-wave PAW DFT in VASP 6.6.1, with its usual datasets at 450 eV. rev-vdW-DF2 made the structures, from the proposals of the learned potential PET-MAD. RPBE, BEEF-vdW and r²SCAN+rVV10 are single points on those, with all lengths scaled to each one's own lattice. The face is an ideal one, in a small cell with no other defect, and energies are electronic unless they say otherwise. The slab is W20Si48, 10.4 Å thick with its lowest 20 atoms held, in a cell of 0.83 nm² by 24 Å. Its k-mesh is 3×2 shifted for structures and 4×4 shifted for energies, which are extrapolated from a Gaussian smearing of 0.2 eV, and have a dipole correction. The slab's runs have no spin, and each state was tested for a magnet from one start in rev-vdW-DF2. Against rev-vdW-DF2's, lengths are +0.5% in RPBE, +0.0% in BEEF-vdW, -0.6% in r²SCAN+rVV10. The guest is counted from solid Si, and the atom that it replaces from solid W, which needn't be in equilibrium with this compound.", "search": "One W atom was replaced in each of 3 of its planes. At each site, PET-MAD relaxed 32 starts up to 1.5 Å off the site, and DFT the lowest one or two that stayed within 2.4 Å of it and left the other atoms on theirs. Any structure in which whole planes of the film had slid was set aside, even if lower, since these values are for the unfaulted film. The guest may be lower between the atoms, on top of the face, or where a neighbour has filled the site, none of which is sought here, and nor is any barrier.", "known_errors": ["Our check against measurements, mostly quoted ones, had only lone atoms in pure metals, with no halogen and only two on a lattice site. It added the interstitials' zero-point energies. For the deepest H's energy against the enthalpy of solution in the bulk, in 14 cases (H), rev-vdW-DF2 was off by a mean 0.11 eV (24% of their mean size), and by 21% in the changes between them, which met our mark. The first figure is 42% in RPBE, 52% in BEEF-vdW and 23% in r²SCAN+rVV10. For the face's state against the deepest, beside the enthalpy of segregation, in 15 cases (C, S, Si and H), rev-vdW-DF2 was off by a mean 0.29 eV (23% of their mean size), and by 56% in the changes between them, which missed our mark. The first figure is 25% in RPBE, 25% in BEEF-vdW and 30% in r²SCAN+rVV10. Those on a lattice site were off by 0.70 eV (50%) and 0.75 eV (79%), against measurements that we had marked beforehand as weak.", "In random samples, the differences between a case's states and tops moved by a mean 0.01 eV (1% of their mean size) and at most 0.10 eV, in 174 cases, with two more k-points each way in rev-vdW-DF2. Lone atoms' formation energies then moved by a mean 0.01 eV (1% of their mean size) and at most 0.14 eV, in 171 cases. The Bader charges' grid wasn't tested.", "Our DFT code, a second code with its own datasets, differed on the energies between states and tops by a mean 0.02 eV (1% of their mean size) and at most 0.14 eV, in 122 cases, and in r²SCAN+rVV10 by a mean 0.02 eV (1% of their mean size) and at most 0.15 eV, in 122 cases. It didn't repeat the formation energies.", "On lattice sites, a larger slab moved those differences in rev-vdW-DF2 by a mean 0.11 eV (13% of their mean size) and at most 0.53 eV, in 18 cases, and the formation energies by a mean 0.09 eV (5% of their mean size) and at most 0.59 eV, in 20 cases.", "Between the atoms, a larger slab moved those differences in rev-vdW-DF2 by a mean 0.08 eV (4% of their mean size) and at most 0.37 eV, in 9 cases, and the formation energies by a mean 0.05 eV (4% of their mean size) and at most 0.20 eV, in 9 cases.", "With three times the starts, on the same potential, 1 of 119 states and 1 of 15 tops were new or over 0.05 eV lower."], "sites": [{"site_under_the_outermost_atoms_Å": 1.2, "the_guest_lies": "beside or over the vacancy, rather than in it", "formation_energy_eV": {"rev-vdW-DF2": 2.66, "RPBE": 2.72, "BEEF-vdW": 2.8, "r²SCAN+rVV10": 3.09, "range": "0.43 eV, 15% of their mean size", "signs": "agree"}, "energy_over_that_at_5.1_Å_eV": {"rev-vdW-DF2": -0.84, "RPBE": -0.76, "BEEF-vdW": -0.82, "r²SCAN+rVV10": -0.93, "range": "0.17 eV, 20% of their mean size", "signs": "agree"}, "in_rev-vdW-DF2": {"move_off_the_site_Å": 1.29, "height_over_the_clean_face's_outermost_atoms_Å": -0.41, "nearest_neighbours_Å": {"Si": [2.39, 2.47, 2.49, 2.54, 2.63]}, "bader_charge_e": -0.1, "largest_move_of_a_film_atom_Å": 1.14, "it_and_its_neighbours_Å": "Si 0.00 0.00 -0.41; Si -0.26 2.04 0.81; Si -0.23 1.40 -2.43; Si -1.53 -1.94 -0.65; Si 2.09 0.22 -1.83; Si 1.88 -1.83 -0.50"}}, {"site_under_the_outermost_atoms_Å": 3.1, "the_guest_lies": "beside or over the vacancy, rather than in it", "formation_energy_eV": {"rev-vdW-DF2": 2.86, "RPBE": 2.87, "BEEF-vdW": 3.05, "r²SCAN+rVV10": 3.25, "range": "0.39 eV, 13% of their mean size", "signs": "agree"}, "energy_over_that_at_5.1_Å_eV": {"rev-vdW-DF2": -0.64, "RPBE": -0.61, "BEEF-vdW": -0.57, "r²SCAN+rVV10": -0.77, "range": "0.20 eV, 31% of their mean size", "signs": "agree"}, "in_rev-vdW-DF2": {"move_off_the_site_Å": 1.48, "height_over_the_clean_face's_outermost_atoms_Å": -1.65, "nearest_neighbours_Å": {"Si": [2.41, 2.46, 2.51, 2.53, 2.74, 2.83], "W": [2.52, 2.6]}, "bader_charge_e": -0.08, "largest_move_of_a_film_atom_Å": 1.44, "it_and_its_neighbours_Å": "Si 0.00 0.00 -1.65; Si -0.05 -2.41 -1.60; Si 0.03 2.45 -1.47; Si -0.60 -0.01 0.78; W -2.22 1.10 -1.21; Si 1.58 -1.13 -0.03; W 2.33 1.09 -1.24; Si -2.32 -1.17 -2.52; Si 2.42 -1.16 -2.54"}}, {"site_under_the_outermost_atoms_Å": 5.1, "the_guest_lies": "in the site", "formation_energy_eV": {"rev-vdW-DF2": 3.5, "RPBE": 3.48, "BEEF-vdW": 3.62, "r²SCAN+rVV10": 4.02, "range": "0.54 eV, 15% of their mean size", "signs": "agree"}, "in_rev-vdW-DF2": {"move_off_the_site_Å": 0.39, "height_over_the_clean_face's_outermost_atoms_Å": -4.77, "nearest_neighbours_Å": {"Si": [2.49, 2.52, 2.67, 2.69, 2.7, 2.71, 2.71, 2.71, 2.96, 2.99], "W": [2.9, 2.92]}, "bader_charge_e": 0.01, "largest_move_of_a_film_atom_Å": 0.29, "it_and_its_neighbours_Å": "Si 0.00 0.00 -4.77; Si -0.01 2.21 -3.63; Si -0.01 -0.15 -2.26; Si -0.01 -2.45 -3.71; Si 2.33 -1.30 -4.42; Si 2.33 0.94 -5.77; Si -2.35 -1.30 -4.42; Si -2.34 0.93 -5.77; Si -0.01 2.12 -6.46; W 2.22 0.94 -3.16; W -2.24 0.94 -3.16; Si -0.01 -0.19 -7.73; Si -0.01 -2.44 -6.50"}}], "doubts": ["Some of these results are doubtful; see the notes after them."], "notes_on_the_results": {"doubts": ["The state at 3.1 Å has one of the film's atoms 1.4 Å off its site, so its energy includes that rearrangement."]}, "run_times": ["rev-vdW-DF2 single points on a crystal at several volumes in VASP, 3 runs (1 to 3 atoms): 327 to 403 s each on 16 vCPUs (AMD EPYC, Intel Xeon).", "RPBE single points on a crystal at several volumes in VASP, 3 runs (1 to 3 atoms): 21 to 76 s each on 16 vCPUs (AMD EPYC, Intel Xeon).", "BEEF-vdW single points on a crystal at several volumes in VASP, 3 runs (1 to 3 atoms): 228 to 552 s each on 16 vCPUs (AMD EPYC, Intel Xeon).", "r²SCAN+rVV10 single points on a crystal at several volumes in VASP, 3 runs (1 to 3 atoms): 94 to 367 s each on 16 vCPUs (AMD EPYC).", "a search with the learned potential PET-MAD, 4 runs (68 atoms): 62 to 145 s each on 16 vCPUs (AMD EPYC, Intel Xeon).", "rev-vdW-DF2 relaxation of a slab in VASP, with the learned potential PET-MAD choosing the steps, 8 runs (68 atoms): 436 to 1,437 s each on 16 vCPUs (AMD EPYC, Intel Xeon).", "rev-vdW-DF2 single point on a slab in VASP, with Bader's charges by critic2, 5 runs (68 atoms): 498 to 744 s each on 16 vCPUs (AMD EPYC).", "RPBE, BEEF-vdW and r²SCAN+rVV10 single points on a slab in VASP, 4 runs (68 atoms): 2,684 to 7,833 s each on 16 vCPUs (AMD EPYC, Intel Xeon).", "rev-vdW-DF2 test for spin in VASP, 4 runs (68 atoms): 1,002 to 1,420 s each on 16 vCPUs (AMD EPYC)."]}